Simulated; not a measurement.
{"formula": "GdRhO3", "space_group": "Pnma", "property": "magnetic ordering temperature, exchange couplings and magnons", "method": {"name": "r²SCAN fit to collinear orders' energies, with a classical Monte Carlo", "program": "The DFT code and UppASD 6.0.2", "known_error": "Our tests had too few crystals with such spins to give its error."}, "notes": ["These values belong to the calculated collinear order, which may well not be the real one, and another order would have others.", "The couplings are from the energies of collinear orders, with the relaxed crystal held. 20 runs were made, in cells of up to 40 atoms. The k-meshes have 18 to 36 points.", "The magnons are from linear spin-wave theory without anisotropy.", "The Curie–Weiss temperature is much rougher than an ordering temperature, and can have the wrong sign where couplings compete.", "A coupling's neighbours are the number of such pairs that an atom of its first site has, on average.", "With the same couplings, quantum spins S would have mean-field and Curie–Weiss temperatures (S + 1)/S times as large as these classical ones.", "The model leaves out the spins' dipolar energy, which matters where they order at a few kelvin.", "The remaining notes are on the crystal's structure and ground state.", "r²SCAN can choose the wrong magnetic order, or give one to a crystal that really has none."], "caution": "The crystal's structure or ground state is in some doubt; see the notes after the results.", "values": {"neel_temperature_K": 2.6, "mean_field_temperature_K": 3.8, "curie_weiss_temperature_K": -3.5, "model_keeps_the_order": true, "magnon_bandwidth_meV": 0.31, "fastest_magnon_speed_km_per_s": 0.12, "slowest_magnon_speed_km_per_s": 0.08, "mean_spins_with_what_they_induce_μB": {"Gd": 7.0}, "chief_couplings": [{"pair": "Gd–Gd", "distance_Å": 3.72, "neighbours": 2, "spins": "opposed", "J_meV": -0.29}, {"pair": "Gd–Gd", "distance_Å": 3.95, "neighbours": 2, "spins": "opposed", "J_meV": -0.12}, {"pair": "Gd–Gd", "distance_Å": 4.12, "neighbours": 2, "spins": "opposed", "J_meV": -0.04}, {"pair": "Gd–Gd", "distance_Å": 5.04, "neighbours": 4, "spins": "parallel", "J_meV": -0.02}, {"pair": "Gd–Gd", "distance_Å": 5.27, "neighbours": 2, "spins": "parallel", "J_meV": 0.02}, {"pair": "Gd–Gd", "distance_Å": 5.79, "neighbours": 2, "spins": "parallel", "J_meV": 0.01}, {"pair": "Gd–Gd", "distance_Å": 6.03, "neighbours": 4, "spins": "parallel", "J_meV": 0.01}, {"pair": "Gd–Gd", "distance_Å": 6.18, "neighbours": 2, "spins": "opposed", "J_meV": -0.03}, {"pair": "Gd–Gd", "distance_Å": 6.35, "neighbours": 2, "spins": "opposed", "J_meV": 0.01}]}, "structure": {"cell": {"a": 5.788, "b": 7.657, "c": 5.274}, "sites": [["Gd", "4c", 0.0814, 0.25, 0.4719], ["Rh", "4a", 0, 0, 0], ["O", "4c", 0.4556, 0.25, 0.624], ["O", "8d", 0.1925, 0.5581, 0.6797]], "relaxed_in": "r²SCAN", "starting_structure": "a calculated one from the Open Quantum Materials Database"}, "ground_state": {"method": "r²SCAN", "program": "dft", "energy_above_hull_meV_per_atom": 0, "magnetic_order": "antiferromagnetic", "kind_of_order_is_decided_in_this_method": false}, "notes_on_the_results": {"notes": ["They are fitted to E = −Σ J e·e over pairs of unit vectors, so a positive J favours parallel spins. There are 9 couplings, out to 6.3 Å, which take in those of longer bonds. The fit misses the energies by 0.00 meV per spin, where those energies span 0.94 meV per spin.", "All of one atom's couplings add up to: Gd +0.99 meV. In such a sum each counts as positive where it favours this order. In the model, parallel spins lie 0.94 meV per spin above this order, with the structure held.", "In the model this order is stable against every small turn, so no spiral, canting or other order lies lower.", "The remaining notes are on the crystal's structure and ground state.", "The magnetic order is undecided, since the lowest states are too close to rank with confidence.", "At its size, the gap in r²SCAN is typically 20 to 40% too narrow, by our tests, and can be under half the real one."]}, "run_times": {"this_property": ["r²SCAN single point, 5 runs (spin-polarised): from 34 s (20 atoms, 36 k-points) to 58 s (40 atoms, 18 k-points) on 4 vCPUs (Intel Xeon), summing to 3.7 min.", "r²SCAN single point, 15 runs (40 atoms, spin-polarised): from 11 s (3×3×3 k-mesh) to 45 s (24 k-points) on 16 vCPUs, summing to 6.1 min.", "UppASD, classical Heisenberg Monte Carlo temperature scan with the model's ground state and spin waves (4 spins and 44 couplings per cell, supercells of some thousands of spins): 14 s on 16 vCPUs (Intel Xeon).", "Together these used 1.9 vCPU-hours."]}}